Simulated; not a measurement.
{"reaction": "Ta(NtBu)(NEt2)3 + NH3 → Ta(NtBu)(NH2)(NEt2)2 + HNEt2", "what": "Exchange of NEt2 in (tert-butylimido)tris(diethylamido)tantalum (TBTDET) with NH3, in the gas", "ligands": {"NtBu": "tert-butylimido", "NEt2": "diethylamido", "NH2": "amido"}, "about": "Each species is calculated as one uncharged molecule in vacuum, in its lowest form found, whatever its form in a real solid, liquid or vapour. Molecules are chosen to fill series, and some have never been made.", "series": ["Exchange of X in Ta(NtBu)X3 with NH3, in the gas", "Exchange of NEt2 in Ta(NtBu)(NEt2)3 with a co-reactant, in the gas"], "method": {"program": "The DFT code, in Gaussian basis sets, with all electrons and scalar relativity (X2C).", "structures": "Shapes, conformers and spins were searched with the learned potential OrbMol-v2. The lowest few of each spin were then relaxed in PBE0-D3(BJ), which also gave the harmonic vibrations. That used x2c-TZVPPall on C and H, and the energies' basis on other atoms.", "energies": "Single points on those structures, each with a search for lower electronic states, in x2c-TZVPPall (quadruple zeta from K on) with added diffuse functions, and with no counterpoise correction. Open shells are unrestricted, and so is a singlet where that lowers it. Each species has the spin that is lowest in ωB97M-V, which is the main method. ωB97M(2) is a double hybrid.", "thermal_terms": "An ideal gas at 1 bar, of rigid rotors with PBE0-D3(BJ)'s unscaled harmonic vibrations. The entropy of modes under about 100 cm⁻¹ is damped by Grimme's formula. Only one conformer counts, so entropies and free energies of floppy molecules are rough. All the methods share these terms, and the spin–orbit shift.", "charges_and_bond_orders": "Intrinsic charges and spin populations come from the DFT code's own form of intrinsic atomic orbitals, and bond orders are Wiberg–Mayer indices in similar orbitals.", "spin_orbit_coupling": "Its shift is that of self-consistent two-component PBE0, in a triple-zeta basis with spin–orbit core potentials on heavy atoms. A light degenerate radical has its first-order lowering instead, and a free F, Cl or Br atom has its hydride's shift plus that lowering (an atom's from the DFT code's built-in PBE atom)."}, "check_against_measurements": "This reaction counts as unchecked, as the check had too few cases like it. On 30 measured exchange enthalpies (nearly all the mean, per ligand, of replacing all of a centre's halides, methyls or hydrides with HF or water), ωB97M-V is off by a mean of 5 kJ/mol (11%), and passes the marks that were set beforehand.", "check_of_the_search": "Of 139 random reactions that were searched again, with 2.5 times the effort and other random starts, 0 of 263 species and 2 of 32 saddles came out over 4 kJ/mol lower. The largest fall in a barrier was 41 kJ/mol (13%). The reaction enthalpies moved by a mean of 0.1 kJ/mol (0.04%). That leaves out 1 whose repeat hadn't ended.", "products_less_reactants": {"enthalpy_at_298_K_kJ_per_mol": {"ωB97M-V": 5.9, "PBE0-D3(BJ)": 6.0, "r²SCAN-D4": 3.4, "ωB97M(2)": 10.2}, "agreement": "The 4 values leave its sign open, as at least one is within 4 kJ/mol of zero. They span 7 kJ/mol, or 114% of ωB97M-V's.", "its_parts_kJ_per_mol": {"ωB97M-V electronic energy": 7.0, "spin–orbit shift": 0.1, "PBE0-D3(BJ) zero-point energy": 1.8, "heating to 298 K": -3.0}, "PBE0-D3(BJ)_entropy_at_298_K_J_per_mol_K": 51, "ωB97M-V_Gibbs_energy_at_1_bar_kJ_per_mol": {"298 K": -9, "500 K": -21, "700 K": -34}, "D3(BJ)_dispersion's_part_of_PBE0's_value_kJ_per_mol": 25.2}, "barrier": {"path": "One step, in the reactant's spin, in which one molecule of the co-reactant binds to the centre, and passes a hydrogen to the leaving ligand's donor atom. No other mechanism was searched, and one may be faster. Any complex of the two reactants isn't calculated here. Where a Lewis acid meets a base such as NH3 or H2O, the barrier from their complex can be higher by 100 kJ/mol or more.", "search": "It's the lowest found in 48 tries with the learned potential OrbMol-v2, refined in PBE0-D3(BJ). Only the potential's own saddle, which lies close by, was followed downhill to both sides.", "check_against_measurements": "This kind of step is unchecked, as the check had no such case. A check on 9 measured activation energies (of β-hydride elimination from alkyls of B, Al and Ga, and of the decay of SiH4, Si2H6 and GeH4) missed its marks, as only 5 gave a saddle in PBE0. With ωB97M-V added for such saddles, 9 of the same cases give one, and ωB97M-V is off by a mean of 10 kJ/mol (6.3%), and most on Si2H6, whose saddle lies under its products. Its changes between like molecules are 83% off, and too few are clear for a verdict.", "from_the_separate_reactants_to_the_saddle_without_tunnelling": {"enthalpy_at_298_K_kJ_per_mol": {"ωB97M-V": 32.3, "PBE0-D3(BJ)": 27.8, "r²SCAN-D4": 25.6, "ωB97M(2)": 31.7}, "agreement": "The 4 values agree on its sign. They span 7 kJ/mol, or 21% of ωB97M-V's.", "its_parts_kJ_per_mol": {"ωB97M-V electronic energy": 38.2, "spin–orbit shift": 0.6, "PBE0-D3(BJ) zero-point energy": 0.2, "heating to 298 K": -6.7}, "PBE0-D3(BJ)_entropy_at_298_K_J_per_mol_K": -179, "ωB97M-V_Gibbs_energy_at_1_bar_kJ_per_mol": {"298 K": 86, "500 K": 120, "700 K": 153}, "D3(BJ)_dispersion's_part_of_PBE0's_value_kJ_per_mol": -25.6}, "saddle_in_PBE0-D3(BJ)": {"imaginary_wavenumber_cm⁻¹": 1287, "breaking": [{"bond": "N–H", "length_Å": 1.281, "order": 0.45}, {"bond": "Ta–N", "length_Å": 2.29, "order": 0.43}], "forming": [{"bond": "N–H", "length_Å": 1.305, "order": 0.41}, {"bond": "Ta–N", "length_Å": 2.268, "order": 0.43}], "moving_hydrogen's_intrinsic_charge_e": 0.29, "centre's_intrinsic_charge_e": 1.41, "atoms_Å": "Ta 0.000 0.000 0.000; C 1.495 3.358 1.314; C 1.091 2.116 2.108; C 2.335 1.457 2.703; C 0.135 2.520 3.232; N 0.442 1.194 1.230; H 2.186 3.086 0.513; H 1.986 4.092 1.957; H 0.614 3.826 0.868; H 2.856 2.137 3.382; H 3.022 1.163 1.907; H 2.058 0.558 3.257; H -0.183 1.641 3.796; H -0.754 3.002 2.824; H 0.618 3.215 3.923; C 3.195 -0.597 -2.475; C 2.836 -0.374 -1.014; N 1.607 -1.038 -0.612; C 1.779 -2.464 -0.393; C 2.351 -2.806 0.974; H 2.402 -0.225 -3.128; H 3.337 -1.656 -2.700; H 4.121 -0.077 -2.730; H 2.729 0.698 -0.836; H 3.671 -0.703 -0.380; H 2.425 -2.881 -1.176; H 0.817 -2.969 -0.513; H 3.319 -2.326 1.130; H 2.491 -3.884 1.084; H 1.673 -2.461 1.756; C -2.529 -0.931 2.986; C -1.123 -1.308 2.549; N -0.945 -1.374 1.107; C -1.689 -2.451 0.474; C -1.435 -3.836 1.052; H -2.588 -0.880 4.075; H -3.273 -1.656 2.650; H -2.802 0.047 2.584; H -0.847 -2.267 3.006; H -0.419 -0.570 2.928; H -2.769 -2.251 0.502; H -1.424 -2.472 -0.587; H -1.848 -3.942 2.055; H -1.908 -4.592 0.422; H -0.367 -4.053 1.103; C -2.748 2.236 0.329; C -3.068 1.001 -0.486; N -1.914 0.448 -1.176; C -2.350 -0.491 -2.199; C -1.224 -1.039 -3.055; H -3.651 2.609 0.816; H -2.352 3.031 -0.306; H -2.003 2.023 1.097; H -3.835 1.258 -1.231; H -3.521 0.238 0.164; H -2.898 -1.327 -1.743; H -3.075 0.010 -2.857; H -1.613 -1.785 -3.750; H -0.752 -0.251 -3.645; H -0.436 -1.520 -2.466; N 0.253 1.486 -1.695; H -1.005 1.249 -1.661; H 0.568 2.408 -1.431; H 0.704 1.230 -2.563"}}, "rates": {"method": "Transition-state theory for this one path, with no tunnelling or recrossing, for a free precursor molecule in 100 Pa of the co-reactant. It's capped where the step or its reverse would outrun the collisions of hard spheres 5 Å across. Where the two bind by over about 90 kJ/mol, most of the precursor can be held as their complex, and reacts more slowly than this. It's the forward rate alone, in the high-pressure limit, so a small molecule at a reactor's pressure can be far slower, and a surface far faster. The rates aren't checked against measurements, and an error of 10 kJ/mol changes one 8-fold at 300 °C. The methods share their entropies, whose error can be tenfold too, and isn't in the spread.", "200 °C": {"log10_of_the_rate_per_s": {"ωB97M-V": -2.8, "PBE0-D3(BJ)": -2.3, "r²SCAN-D4": -2.0, "ωB97M(2)": -2.7}, "spread_across_methods_in_powers_of_ten": 0.7, "in_ωB97M-V": {"set_by": "the saddle", "ΔH_kJ_per_mol": 33, "log10_of_the_prefactor_of_exp(−ΔH/RT)_per_s": 0.8}}, "300 °C": {"log10_of_the_rate_per_s": {"ωB97M-V": -2.0, "PBE0-D3(BJ)": -1.6, "r²SCAN-D4": -1.4, "ωB97M(2)": -1.9}, "spread_across_methods_in_powers_of_ten": 0.6, "in_ωB97M-V": {"set_by": "the saddle", "ΔH_kJ_per_mol": 33, "log10_of_the_prefactor_of_exp(−ΔH/RT)_per_s": 1.1}}, "400 °C": {"log10_of_the_rate_per_s": {"ωB97M-V": -1.4, "PBE0-D3(BJ)": -1.1, "r²SCAN-D4": -0.9, "ωB97M(2)": -1.4}, "spread_across_methods_in_powers_of_ten": 0.5, "in_ωB97M-V": {"set_by": "the saddle", "ΔH_kJ_per_mol": 34, "log10_of_the_prefactor_of_exp(−ΔH/RT)_per_s": 1.2}}}, "species": [{"species": "Ta(NtBu)(NEt2)3", "name": "(tert-butylimido)tris(diethylamido)tantalum (TBTDET)", "formula": "C16H39N4Ta", "spin": "singlet", "starts_relaxed": {"by the learned potential": 68, "by DFT, until clearly higher": 2}, "in_PBE0-D3(BJ)": {"bonds_to_the_centre": [{"ligand": "NtBu", "count": 1, "distances_Å": {"Ta–N": 1.771}, "bond_order": 2.03, "relaxed_force_constant_N_per_m": 733, "ligand's_intrinsic_charge_e": -0.42}, {"ligand": "NEt2", "count": 2, "distances_Å": {"Ta–N": 1.992}, "bond_order": 0.95, "relaxed_force_constant_N_per_m": 332, "ligand's_intrinsic_charge_e": -0.3}, {"ligand": "NEt2", "count": 1, "distances_Å": {"Ta–N": 2.004}, "bond_order": 0.91, "relaxed_force_constant_N_per_m": 311, "ligand's_intrinsic_charge_e": -0.33}], "angles_degrees": {"N–Ta–N": [108, 110, 111]}, "centre's_charge_e": {"intrinsic": 1.37, "Bader": 2.55}, "dipole_moment_D": 1.63, "highest_filled_level_eV": -5.66, "orbital_gap_eV": 5.39, "zero_point_energy_kJ_per_mol": 1424.6, "entropy_at_298_K_J_per_mol_K": 795, "strongest_harmonic_infrared_bands_[cm⁻¹,km/mol]": [[1344, 386], [2990, 181], [3048, 213], [3124, 280], [3131, 226]], "atoms_Å": "Ta 0.000 0.000 0.000; C 0.859 3.814 0.607; C 1.082 2.603 1.514; C 2.575 2.450 1.807; C 0.326 2.798 2.829; N 0.607 1.427 0.855; H 1.384 3.675 -0.340; H 1.225 4.729 1.078; H -0.203 3.936 0.391; H 2.962 3.328 2.331; H 3.136 2.329 0.879; H 2.749 1.569 2.427; H 0.470 1.935 3.481; H -0.743 2.910 2.643; H 0.680 3.690 3.352; C 3.191 -0.200 -2.725; C 2.830 -0.259 -1.249; N 1.523 -0.829 -0.982; C 1.363 -2.220 -1.364; C 2.277 -3.186 -0.627; H 2.442 0.367 -3.283; H 3.264 -1.193 -3.172; H 4.158 0.290 -2.857; H 2.834 0.750 -0.838; H 3.611 -0.812 -0.710; H 1.492 -2.342 -2.449; H 0.325 -2.518 -1.166; H 3.327 -3.011 -0.868; H 2.044 -4.217 -0.901; H 2.152 -3.075 0.452; C -1.824 -0.484 3.474; C -0.622 -1.138 2.808; N -0.742 -1.251 1.367; C -1.680 -2.260 0.907; C -1.244 -3.695 1.169; H -1.672 -0.410 4.553; H -2.741 -1.053 3.310; H -1.972 0.521 3.077; H -0.449 -2.126 3.254; H 0.269 -0.548 3.024; H -2.673 -2.095 1.346; H -1.831 -2.130 -0.173; H -1.163 -3.902 2.236; H -1.971 -4.396 0.753; H -0.272 -3.895 0.715; C -2.804 2.047 0.117; C -2.285 1.721 -1.269; N -1.440 0.540 -1.285; C -1.562 -0.240 -2.501; C -1.001 0.442 -3.739; H -3.430 2.942 0.095; H -1.976 2.226 0.805; H -3.396 1.218 0.511; H -1.758 2.595 -1.674; H -3.140 1.544 -1.934; H -1.044 -1.199 -2.372; H -2.619 -0.495 -2.668; H -1.112 -0.195 -4.620; H -1.518 1.382 -3.938; H 0.059 0.660 -3.599"}}, {"species": "NH3", "name": "ammonia", "formula": "H3N", "smiles": "N", "spin": "singlet"}, {"species": "Ta(NtBu)(NH2)(NEt2)2", "name": "amido(tert-butylimido)bis(diethylamido)tantalum", "formula": "C12H31N4Ta", "spin": "singlet", "starts_relaxed": {"by the learned potential": 64, "by DFT, until clearly higher": 2}, "in_PBE0-D3(BJ)": {"bonds_to_the_centre": [{"ligand": "NtBu", "count": 1, "distances_Å": {"Ta–N": 1.765}, "bond_order": 2.07, "relaxed_force_constant_N_per_m": 753, "ligand's_intrinsic_charge_e": -0.4}, {"ligand": "NH2", "count": 1, "distances_Å": {"Ta–N": 2.002}, "bond_order": 0.95, "relaxed_force_constant_N_per_m": 331, "ligand's_intrinsic_charge_e": -0.37}, {"ligand": "NEt2", "count": 2, "distances_Å": {"Ta–N": 1.99}, "bond_order": 0.93, "relaxed_force_constant_N_per_m": 330, "ligand's_intrinsic_charge_e": -0.31}], "angles_degrees": {"N–Ta–N": [107, 108, 109, 110, 111, 112]}, "centre's_charge_e": {"intrinsic": 1.39, "Bader": 2.57}, "dipole_moment_D": 1.6, "highest_filled_level_eV": -5.7, "orbital_gap_eV": 5.36, "zero_point_energy_kJ_per_mol": 1124.5, "entropy_at_298_K_J_per_mol_K": 705, "strongest_harmonic_infrared_bands_[cm⁻¹,km/mol]": [[1349, 410], [3012, 151], [3043, 182], [3122, 254], [3129, 159]], "atoms_Å": "Ta 0.000 0.000 0.000; C 3.644 -1.372 -0.860; C 3.000 -0.987 0.472; C 2.940 -2.210 1.387; C 3.824 0.114 1.139; N 1.673 -0.510 0.237; H 3.055 -2.148 -1.354; H 4.658 -1.749 -0.709; H 3.693 -0.504 -1.521; H 2.472 -1.947 2.336; H 2.349 -3.000 0.920; H 3.941 -2.599 1.588; H 4.843 -0.227 1.335; H 3.871 0.994 0.495; H 3.368 0.406 2.087; N -1.210 -1.273 0.960; H -2.202 -1.146 1.098; H -0.912 -2.096 1.461; C 0.909 1.345 -3.590; C 0.555 -0.039 -3.067; N -0.374 -0.003 -1.955; C -1.769 0.123 -2.338; C -2.386 -1.176 -2.832; H 0.021 1.888 -3.923; H 1.387 1.933 -2.805; H 1.594 1.277 -4.439; H 0.143 -0.646 -3.883; H 1.464 -0.543 -2.737; H -1.891 0.910 -3.095; H -2.352 0.472 -1.474; H -1.862 -1.554 -3.711; H -3.434 -1.031 -3.106; H -2.330 -1.938 -2.052; C -1.502 3.508 -0.552; C -1.447 2.473 0.561; N -0.148 1.847 0.718; C 0.826 2.650 1.430; C 0.699 2.539 2.941; H -2.501 3.944 -0.633; H -0.797 4.321 -0.368; H -1.241 3.049 -1.507; H -1.771 2.920 1.510; H -2.202 1.698 0.355; H 1.824 2.328 1.129; H 0.737 3.702 1.130; H -0.293 2.840 3.284; H 0.864 1.507 3.256; H 1.432 3.176 3.442"}}, {"species": "HNEt2", "name": "diethylamine", "formula": "C4H11N", "smiles": "CCNCC", "spin": "singlet"}], "run_times": ["search over shapes, conformers and spins, with the learned potential OrbMol-v2, 4 runs (4 to 60 atoms): 11 to 1,004 s each on 4 vCPUs (AMD EPYC, Intel Xeon).", "PBE0-D3(BJ) relaxations and vibrations, in the DFT code, 2 runs (48 to 60 atoms): 586 to 1,046 s each on 32 vCPUs (AMD EPYC).", "single points in four functionals, with PBE0's charges and bond orders, in the DFT code, 3 runs (48 to 64 atoms): 165 to 379 s each on 32 vCPUs (AMD EPYC).", "PBE0-D3(BJ) relaxations and vibrations, in the DFT code, 2 runs (4 to 16 atoms): 7 to 40 s each on 4 vCPUs (AMD EPYC).", "single points in four functionals, with PBE0's charges and bond orders, in the DFT code, 2 runs (4 to 16 atoms): 15 to 66 s each on 4 vCPUs (AMD EPYC).", "PBE0 single points without and with spin–orbit coupling, in the DFT code, 2 runs (60 to 64 atoms): 27 to 28 s each on 32 vCPUs (AMD EPYC).", "PBE0 single points without and with spin–orbit coupling, in the DFT code, 2 runs (4 to 16 atoms): 3 to 6 s each on 4 vCPUs (AMD EPYC).", "PBE0 single points without and with spin–orbit coupling, in the DFT code (48 atoms): 24 s on 16 vCPUs (AMD EPYC).", "search for the saddle point, with the learned potential OrbMol-v2 (64 atoms): 2,383 s on 4 vCPUs (Intel Xeon).", "PBE0-D3(BJ) saddle search and vibrations, in the DFT code (64 atoms): 693 s on 32 vCPUs (AMD EPYC)."]}